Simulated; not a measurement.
{"formula": "TiMnSi", "space_group": "Pnma", "property": "magnetic moments under pressure", "method": {"name": "r²SCAN, from cells of slightly less and more volume with the shape and atoms relaxed, at 0 K", "program": "dft", "known_error": "In our tests of r²SCAN on three strongly magnetic metals, the net moment's fall with pressure was within 12% of the measured one in two of them, but three times too small in YFe₂, and in 29 crystals whose d ln m/d ln V was 1 or more, another meta-GGA found no magnetic order in half, and typically differed by a factor of two in the rest."}, "notes": ["r²SCAN can give V, Cr or Mn moments that are too large, or that the real metal lacks, and may then make it far too soft. In one test, on ten metals in which a third or more of the atoms were of those elements and had at least 1 μB, three bulk moduli were 24 to 43% below the measured ones, and the rest within 18%.", "The remaining notes are on the crystal's structure and ground state.", "r²SCAN can give a metal moments that are too large, or that the real one lacks, and can choose the wrong order."], "values": {"log_moment_slope_with_log_volume": 1.52, "hydrostatic_bulk_modulus_GPa": 129}, "structure": {"cell": {"a": 6.188, "b": 3.689, "c": 7.439}, "sites": [["Ti", "4c", 0.0309, 0.25, 0.1779], ["Mn", "4c", 0.146, 0.25, 0.5591], ["Si", "4c", 0.2604, 0.25, 0.869]], "relaxed_in": "r²SCAN", "starting_structure": "a calculated one from the Alexandria database"}, "ground_state": {"method": "r²SCAN", "program": "dft", "energy_above_hull_meV_per_atom": 13, "magnetic_order": "antiferromagnetic"}, "notes_on_the_results": {"notes": ["With 2% less and more volume (steps of 0.02 in ln V), and the shape and atoms relaxed, in the same magnetic order, the pressure changes by +2.70 and −2.47 GPa, which is a bulk modulus of 129 GPa. Each 1% of volume changes a by 0.36%, b by 0.31% and c by 0.34%.", "The integral of the spin density's size, which is 1.26 μB per atom, changes by −3.09% when squeezed and by +3.00% when stretched, so d ln m/d ln V is 1.52.", "The remaining notes are on the crystal's structure and ground state.", "The crystal lies 13 meV per atom above another structure of this formula, one built by analogy with a form of TiReSi, in space group P-62m."]}, "run_times": {"this_property": ["r²SCAN relaxation in a fixed cell, 6 runs (12 atoms, 500 k-points, spin-polarised): from 18 s (1 step) to 1.7 min (4 steps) on 16 vCPUs, summing to 5.6 min."]}}